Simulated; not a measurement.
{"material": "amorphous SiO₂/largely crystalline HfO₂ with an oxide layer of 75% Ta and 25% Nb", "family": "dipole layers between amorphous silica and largely crystalline hafnia", "design": {"dopant": "Ta", "codopant": "Nb", "share": 25}, "added_cations_1e14_per_cm2": {"Nb": 1.81, "Ta": 5.44}, "method": "Learned potentials made this structure. NEP89 quenched the two films, and PET-MAD relaxed them, and then, with every mass set to 25 u, melted the middle of the stack at 5000 K, held it at 3200 K for 4.5 ps, cooled it to 1400 K in 9 ps and then to 100 K, and relaxed it. r²SCAN at 500 eV (PAW, Γ point, dipole correction) then relaxed it for up to 12 steps, towards 0.12 eV/Å. Atoms tagged 0 stayed where the potentials put them, and those tagged 2 moved as one body. The undoped stacks' and crystalline oxides' values were calculated beforehand in the DFT code, with the same PAW files. A threshold shift is the vacuum step of a blank, which is the same stack with a layer of HfO₂, less this stack's.", "check_against_measurements": "This method missed its check: for six elements, differences between mean shifts were 0.32 V off, where 0.25 was allowed and predicting no change gives 0.44. That supports a large change's direction, and not its size. The other quantities are unchecked. No measured shift was compared for Nb.", "limits": "There is no silicon channel, gate metal or fixed charge, and the layer was put at the interface by hand. The potentials have no explicit long-range electrostatics. PET-MAD's energies favour large dipoles more than r²SCAN's do, so it probably exaggerates differences between layers. The slab's free faces can set its gap. The melt's height is fixed by an assumed volume for each oxide, which the added thickness mostly repeats.", "note": "This is one small glass. Its step scatters from glass to glass by 0.6 to 1.2 V, depending on the layer, so only the mean of many is a prediction. A state's shares are as the DFT code divides it among the atoms, and another division would give other shares.", "zero_of_the_shifts": "The blank only adds HfO₂ to HfO₂, which should shift nothing, yet its vacuum step lies 0.26 ± 0.05 V from that of the stack with no layer, for an unknown cause. So the zero of these shifts is unsure by about that much, and those from the blank were mostly more negative than the measured ones. This layer's mean shift is negative from the blank and positive from the stack with no layer, so the calculation doesn't show which way it moves a threshold.", "threshold_shift_of_all_cells_V": {"mean": -0.196, "standard_error": 0.076, "cells": 127, "mean_from_the_stack_with_no_layer": 0.067}, "r2SCAN": {"vacuum_step_hafnia_less_silica_eV": 0.189, "slab_gap_eV": 2.63, "highest_filled_state_shares": {"O": 0.96, "Si": 0.0, "Hf": 0.04, "Ta": 0.0, "Nb": 0.0}, "lowest_empty_state_shares": {"O": 0.36, "Si": 0.03, "Hf": 0.01, "Ta": 0.0, "Nb": 0.6}, "threshold_shift_V": -2.188, "largest_force_left_eV_per_angstrom": 0.079, "dopants": {"Nb": {"effective_coordination_number": 4.3, "oxygen_bond_angstrom": 1.883, "share_of_its_oxygens_on_Si": 0.44, "share_of_its_oxygens_on_Hf": 0.22}, "Ta": {"effective_coordination_number": 4.52, "oxygen_bond_angstrom": 1.905, "share_of_its_oxygens_on_Si": 0.2, "share_of_its_oxygens_on_Hf": 0.6}}, "Si_O_Si_bridges": 43, "oxygens_on_one_Si": 10, "O_O_bonds": 0}, "HSE06_on_that_structure": {"vacuum_step_hafnia_less_silica_eV": 0.163, "slab_gap_eV": 3.707}, "structure_from_the_learned_potentials": {"cell_angstrom": [10.5, 10.5, 30.0], "elements": "O O O O Si O O Si O O O Si O O Si O O Si O O O O O O O O O O Si O Si O Si O O Si O Si O O O O Si O Si O O Si O O Si Si Si O O Si O O O O O Si Si O Si Si O Si Si Si O O O O O O O O O O O Hf Hf O Hf Hf O O O O O O O O O O O O O Hf O Hf O Hf O O O Hf O O O O Hf O O O O O Hf O Hf O Hf Hf Hf Hf Hf Hf Hf Hf O O O Hf Hf O O Hf O O O Hf O Hf Ta O Ta O O Ta O O O O Nb O O Ta Ta O O O O O O Ta O O O O Nb O", "tags": "1011110101001111001100110100100110001000100101010101011100000001010010011121111122212121112221212222221212111222111122121121111121221222222211121111111111111111111111111111", "positions_angstrom": [[1.055, 1.919, 9.947], [8.316, 8.392, 5.536], [4.176, 2.196, 9.467], [6.53, 0.694, 15.378], [1.456, 2.162, 11.502], [9.968, 8.338, 11.528], [6.318, 6.711, 5.357], [4.087, 3.494, 10.467], [1.421, 1.264, 5.611], [6.239, 1.059, 10.436], [6.534, 1.057, 6.036], [5.37, 5.598, 6.049], [4.048, 10.02, 10.244], [5.541, 7.405, 13.995], [5.911, 0.213, 13.952], [0.182, 2.828, 12.219], [9.181, 1.003, 5.677], [1.27, 0.757, 8.908], [5.475, 3.452, 11.317], [9.193, 4.826, 12.717], [0.269, 9.429, 5.812], [5.67, 9.144, 5.844], [1.589, 4.293, 15.574], [3.356, 7.57, 9.099], [2.613, 5.385, 7.652], [7.458, 7.32, 11.966], [7.86, 4.992, 8.213], [8.038, 2.604, 7.394], [6.975, 7.951, 13.411], [3.978, 0.631, 5.812], [2.709, 4.539, 6.268], [9.092, 6.334, 10.022], [2.933, 8.875, 9.984], [3.137, 3.019, 6.565], [5.168, 0.045, 8.109], [8.206, 8.943, 8.436], [1.525, 9.745, 9.606], [0.126, 0.5, 6.194], [1.202, 4.577, 5.675], [2.591, 0.856, 7.981], [2.787, 3.128, 11.454], [9.595, 8.329, 7.857], [6.825, 8.054, 6.118], [8.184, 7.551, 14.4], [2.78, 1.459, 6.48], [4.037, 4.954, 9.703], [8.992, 4.563, 5.874], [8.639, 7.609, 10.9], [10.44, 6.802, 5.883], [7.388, 5.634, 19.25], [10.389, 5.257, 6.356], [3.422, 10.439, 15.519], [3.793, 6.082, 8.492], [7.976, 2.57, 11.877], [9.436, 3.805, 10.159], [6.427, 2.163, 11.646], [3.939, 5.173, 5.38], [8.042, 10.459, 7.87], [7.034, 8.044, 7.747], [0.086, 0.824, 7.807], [4.993, 6.322, 7.449], [9.786, 8.22, 6.242], [7.77, 4.099, 6.864], [8.068, 8.845, 10.006], [9.235, 4.966, 9.083], [4.913, 0.726, 9.546], [6.305, 4.276, 6.205], [5.329, 0.082, 6.486], [9.285, 3.533, 11.765], [7.97, 1.132, 6.759], [10.423, 5.112, 7.991], [10.472, 6.523, 15.015], [10.381, 2.665, 16.739], [1.805, 3.418, 20.474], [5.781, 7.05, 24.589], [10.051, 7.006, 20.939], [9.825, 3.571, 20.982], [4.428, 10.151, 14.266], [1.494, 1.142, 18.434], [2.809, 1.446, 15.175], [8.544, 1.798, 22.826], [1.824, 8.795, 24.215], [4.41, 0.047, 23.116], [2.059, 8.869, 18.697], [9.657, 3.548, 23.116], [5.826, 5.241, 20.552], [5.822, 5.293, 22.633], [4.306, 0.07, 16.911], [7.523, 8.482, 19.435], [7.219, 0.156, 20.898], [8.223, 7.044, 24.641], [2.971, 0.046, 24.64], [3.295, 5.297, 22.828], [9.035, 4.643, 15.92], [0.53, 7.048, 24.587], [4.41, 5.451, 19.093], [5.781, 3.546, 24.591], [0.573, 8.794, 22.63], [2.971, 3.546, 24.643], [1.823, 5.296, 24.215], [8.222, 0.046, 24.639], [7.076, 8.795, 24.216], [0.808, 8.855, 13.794], [1.824, 1.794, 24.215], [3.763, 3.341, 17.178], [0.572, 5.297, 22.629], [10.018, 9.196, 18.995], [0.86, 8.627, 20.417], [9.885, 4.87, 18.727], [3.294, 1.797, 22.827], [8.546, 8.795, 22.826], [8.543, 5.297, 22.825], [8.392, 3.604, 19.453], [5.184, 7.07, 21.079], [1.877, 5.027, 18.459], [8.238, 0.281, 17.7], [8.222, 3.548, 24.643], [5.822, 1.788, 22.633], [3.001, 6.998, 18.373], [0.571, 1.787, 22.631], [3.337, 3.728, 19.163], [4.545, 10.484, 20.994], [7.074, 1.794, 24.217], [3.398, 10.363, 19.093], [0.612, 8.343, 15.825], [0.61, 5.285, 20.348], [0.781, 1.663, 20.525], [0.268, 5.244, 16.844], [4.409, 3.547, 23.119], [5.828, 1.814, 20.373], [2.971, 7.046, 24.641], [5.822, 8.794, 22.633], [1.943, 10.5, 20.667], [9.66, 0.047, 23.114], [7.074, 5.296, 24.217], [3.294, 8.796, 22.826], [0.531, 3.548, 24.585], [4.409, 7.048, 23.116], [5.782, 0.047, 24.589], [0.53, 0.046, 24.587], [4.424, 8.477, 19.063], [5.784, 8.93, 20.515], [9.535, 1.654, 19.254], [9.66, 7.047, 23.114], [8.754, 5.645, 14.41], [6.924, 5.205, 14.346], [7.564, 7.085, 17.918], [9.885, 0.009, 21.05], [6.569, 6.037, 16.728], [3.104, 3.314, 15.52], [2.464, 8.326, 11.456], [6.633, 8.632, 16.936], [1.995, 6.868, 20.252], [4.334, 4.422, 14.613], [0.981, 9.288, 12.119], [6.909, 2.44, 18.76], [7.101, 3.594, 20.944], [10.365, 1.054, 17.444], [8.574, 10.241, 19.602], [2.405, 9.244, 15.736], [1.539, 0.648, 12.128], [4.017, 1.828, 19.299], [9.214, 7.13, 17.249], [5.795, 0.078, 18.908], [1.362, 7.001, 17.096], [6.393, 10.42, 17.127], [4.03, 6.602, 16.477], [4.59, 3.605, 20.923], [5.844, 1.497, 12.989], [6.812, 9.56, 13.258], [5.302, 5.99, 15.27], [10.364, 10.159, 16.19]]}, "structure_after_r2SCAN": {"cell_angstrom": [10.5, 10.5, 30.0], "elements": "O O O O Si O O Si O O O Si O O Si O O Si O O O O O O O O O O Si O Si O Si O O Si O Si O O O O Si O Si O O Si O O Si Si Si O O Si O O O O O Si Si O Si Si O Si Si Si O O O O O O O O O O O Hf Hf O Hf Hf O O O O O O O O O O O O O Hf O Hf O Hf O O O Hf O O O O Hf O O O O O Hf O Hf O Hf Hf Hf Hf Hf Hf Hf Hf O O O Hf Hf O O Hf O O O Hf O Hf Ta O Ta O O Ta O O O O Nb O O Ta Ta O O O O O O Ta O O O O Nb O", "tags": "1011110101001111001100110100100110001000100101010101011100000001010010011121111122212121112221212222221212111222111122121121111121221222222211121111111111111111111111111111", "positions_angstrom": [[1.078, 1.91, 9.952], [8.316, 8.392, 5.536], [4.216, 2.196, 9.459], [6.857, 0.588, 15.488], [1.501, 2.124, 11.508], [10.043, 8.342, 11.542], [6.318, 6.711, 5.357], [4.12, 3.481, 10.48], [1.421, 1.264, 5.611], [6.259, 1.042, 10.463], [6.534, 1.057, 6.036], [5.37, 5.598, 6.049], [4.058, 10.022, 10.238], [5.845, 7.317, 14.159], [6.234, 0.144, 14.056], [0.206, 2.753, 12.207], [9.181, 1.003, 5.677], [1.27, 0.757, 8.908], [5.473, 3.387, 11.381], [9.373, 4.828, 12.698], [0.269, 9.429, 5.812], [5.67, 9.144, 5.844], [1.923, 4.136, 15.725], [3.357, 7.572, 9.074], [2.613, 5.385, 7.652], [7.585, 7.282, 12.02], [7.86, 4.992, 8.213], [8.038, 2.604, 7.394], [7.244, 7.875, 13.52], [3.978, 0.631, 5.812], [2.709, 4.539, 6.268], [9.121, 6.341, 10.005], [2.944, 8.877, 9.973], [3.137, 3.019, 6.565], [5.168, 0.045, 8.109], [8.206, 8.943, 8.436], [1.543, 9.744, 9.588], [0.126, 0.5, 6.194], [1.202, 4.577, 5.675], [2.591, 0.856, 7.981], [2.808, 3.117, 11.44], [9.595, 8.329, 7.857], [6.825, 8.054, 6.118], [8.511, 7.462, 14.43], [2.78, 1.459, 6.48], [4.067, 4.938, 9.695], [8.992, 4.563, 5.874], [8.713, 7.61, 10.918], [10.44, 6.802, 5.883], [7.742, 5.422, 19.364], [10.389, 5.257, 6.356], [3.78, 10.29, 15.617], [3.793, 6.082, 8.492], [8.016, 2.619, 11.838], [9.488, 3.81, 10.146], [6.484, 2.132, 11.69], [3.939, 5.173, 5.38], [8.042, 10.459, 7.87], [7.034, 8.044, 7.747], [0.086, 0.824, 7.807], [4.993, 6.322, 7.449], [9.786, 8.22, 6.242], [7.77, 4.099, 6.864], [8.104, 8.824, 10.008], [9.235, 4.966, 9.083], [4.938, 0.723, 9.561], [6.305, 4.276, 6.205], [5.329, 0.082, 6.486], [9.354, 3.531, 11.754], [7.97, 1.132, 6.759], [10.423, 5.112, 7.991], [10.807, 6.418, 15.084], [10.678, 2.441, 16.831], [2.183, 3.21, 20.598], [6.186, 6.832, 24.721], [10.428, 6.79, 21.065], [10.211, 3.354, 21.101], [4.762, 10.051, 14.341], [1.844, 0.957, 18.559], [3.137, 1.288, 15.33], [8.949, 1.581, 22.959], [2.229, 8.578, 24.348], [4.815, -0.171, 23.248], [2.415, 8.677, 18.815], [10.063, 3.331, 23.248], [6.194, 5.029, 20.687], [6.227, 5.075, 22.765], [4.658, -0.144, 17.012], [7.874, 8.271, 19.545], [7.596, -0.067, 21.011], [8.628, 6.827, 24.774], [3.376, -0.172, 24.772], [3.7, 5.079, 22.96], [9.418, 4.485, 15.932], [0.936, 6.83, 24.72], [4.765, 5.251, 19.239], [6.186, 3.328, 24.723], [0.979, 8.577, 22.763], [3.377, 3.328, 24.776], [2.228, 5.078, 24.348], [8.628, -0.172, 24.772], [7.481, 8.577, 24.349], [1.032, 8.778, 13.836], [2.229, 1.576, 24.348], [4.115, 3.184, 17.297], [0.977, 5.079, 22.762], [10.368, 8.96, 19.129], [1.231, 8.428, 20.55], [10.25, 4.649, 18.846], [3.7, 1.58, 22.959], [8.951, 8.578, 22.959], [8.948, 5.08, 22.958], [8.761, 3.39, 19.588], [5.575, 6.854, 21.205], [2.234, 4.842, 18.591], [8.617, 0.08, 17.821], [8.628, 3.33, 24.775], [6.227, 1.57, 22.766], [3.353, 6.807, 18.511], [0.976, 1.57, 22.764], [3.703, 3.526, 19.291], [4.939, 10.281, 21.114], [7.48, 1.577, 24.35], [3.764, 10.165, 19.228], [1.014, 8.176, 15.909], [0.98, 5.08, 20.479], [1.156, 1.462, 20.662], [0.589, 5.094, 16.976], [4.814, 3.33, 23.252], [6.198, 1.6, 20.508], [3.377, 6.828, 24.773], [6.228, 8.576, 22.765], [2.328, 10.3, 20.792], [10.065, -0.171, 23.246], [7.48, 5.078, 24.35], [3.7, 8.578, 22.958], [0.936, 3.33, 24.718], [4.815, 6.83, 23.249], [6.187, -0.17, 24.721], [0.936, -0.171, 24.72], [4.781, 8.265, 19.203], [6.156, 8.71, 20.644], [9.908, 1.444, 19.387], [10.065, 6.829, 23.246], [9.084, 5.556, 14.479], [7.257, 5.12, 14.455], [7.892, 6.883, 18.052], [10.27, -0.201, 21.172], [6.876, 5.846, 16.86], [3.443, 3.166, 15.649], [2.52, 8.302, 11.443], [7.012, 8.466, 17.03], [2.362, 6.675, 20.387], [4.676, 4.275, 14.738], [1.069, 9.256, 12.174], [7.292, 2.201, 18.893], [7.48, 3.38, 21.072], [10.708, 0.852, 17.57], [8.954, 10.044, 19.728], [2.78, 9.062, 15.746], [1.632, 0.622, 12.137], [4.396, 1.626, 19.406], [9.54, 6.855, 17.379], [6.16, -0.142, 19.012], [1.704, 6.827, 17.21], [6.751, 10.251, 17.239], [4.364, 6.446, 16.608], [4.972, 3.386, 21.044], [6.09, 1.416, 13.071], [7.135, 9.493, 13.358], [5.626, 5.853, 15.395], [10.727, 9.941, 16.324]]}, "run_times": ["melt and quench of 2 cells with the learned potential PET-MAD, 64 runs (172 atoms): 3,466 to 6,627 s each on 4 vCPUs (AMD EPYC, Intel Xeon).", "r²SCAN relaxation, 128 runs (172 atoms): 137 to 808 s each on 16 vCPUs (AMD EPYC, Intel Xeon).", "HSE06 single point, 4 runs (172 atoms): 474 to 618 s each on 16 vCPUs (AMD EPYC)."]}